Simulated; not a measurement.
{"formula": "ZrRhGa4", "space_group": "Cmcm", "property": "relaxed structure and formation energy", "method": {"name": "r²SCAN", "program": "dft", "known_error": "On alloys and other crystals with few anions or none in our tests, it missed measured formation enthalpies by 0.05 eV per atom and volumes by 1.5% on average. Its competing phases and elements may have used any of our builds. Put on one zero, their energies agreed within 0.13 meV per atom in nine of ten, but about one magnetic run in fifty ended in another state."}, "notes": ["A learned potential took the relaxation's first steps, and DFT finished it. No distortion of lower symmetry was looked for, except any that an order of spins or orbitals brings, so the crystal may be unstable against one.", "The hull is built from a list of measured and predicted phases of these elements, in the same method. Most of those were relaxed by a learned potential and then loosely by DFT, which in a few left the potential's cell as it was.", "In our tests the cohesive energies of 22 transition metals missed by 0.4 eV per atom on average, and a compound carries its elements' errors in proportion.", "The states at the Fermi level are averaged over about 0.1 eV.", "A label such as Ga1 counts that element's sites, in the structure's order.", "The formation energy is relative to ω-Zr (lower in r²SCAN than its usual form), fcc Rh and α-Ga.", "Our list of phases has no other structure of this formula, so none was compared."], "structure": {"cell": {"a": 4.075, "b": 15.087, "c": 6.496}, "sites": [["Zr", "4c", 0, 0.3801, 0.25], ["Rh", "4c", 0, 0.7205, 0.25], ["Ga", "4a", 0, 0, 0], ["Ga", "4c", 0, 0.5607, 0.25], ["Ga", "8f", 0, 0.1776, 0.0449]], "relaxed_in": "r²SCAN", "before_relaxation": {"source": "a calculated one from the Alexandria database", "space_group": "Cmcm", "cell": {"a": 4.117, "b": 15.253, "c": 6.535}, "sites": [["Zr", "4c", 0, 0.3803, 0.25], ["Rh", "4c", 0, 0.7199, 0.25], ["Ga", "4a", 0, 0, 0], ["Ga", "4c", 0, 0.5602, 0.25], ["Ga", "8f", 0, 0.1773, 0.0433]]}}, "values": {"formation_energy_eV_per_atom": -0.526, "energy_above_hull_meV_per_atom": 107, "cohesive_energy_eV_per_atom": 4.27, "band_gap_eV": 0.0, "states_at_fermi_level_per_eV_per_atom": 0.34, "unenhanced_sommerfeld_coefficient_mJ_per_K2_per_mol_of_atoms": 0.79, "density_g_per_cm3": 7.87, "volume_Å3_per_atom": 16.64, "magnetic_order": "none", "dimensions_of_bonding": 3, "is_polar": false, "nearest_neighbours_Å": {"Rh–Ga": 2.41, "Ga–Ga": 2.67, "Zr–Ga": 2.72}, "neighbours": {"Zr": "13 Ga at 2.72 to 3.37 Å and 2 Rh at 3.15 Å", "Rh": "7 Ga (1 at 2.41, 2 at 2.46 and 4 at 2.52 Å) and 2 Zr at 3.15 Å", "Ga1": "8 Ga (2 at 2.70, 4 at 2.76 and 2 at 3.25 Å) and 4 Zr at 3.17 Å [distorted cuboctahedron]", "Ga2": "1 Rh at 2.41 Å, 3 Zr (1 at 2.72 and 2 at 3.37 Å) and 8 Ga (4 at 2.76 and 4 at 3.01 Å)", "Ga3": "3 Rh (1 at 2.46 and 2 at 2.52 Å), 6 Ga at 2.67 to 3.04 Å and 3 Zr (2 at 2.93 and 1 at 3.33 Å)"}, "shortest_distances_of_other_pairs_Å": {"Rh–Rh": 3.94}, "lowest_mixture_of_other_formulas": [{"formula": "Zr2Rh3Ga9", "space_group": "Cmcm", "share_of_atoms": 0.778, "formation_energy_eV_per_atom": -0.665, "structure_is_by_analogy": true}, {"formula": "ZrGa3", "space_group": "I4/mmm", "share_of_atoms": 0.222, "formation_energy_eV_per_atom": -0.521, "structure_is_from": "the Materials Project"}], "energy_above_that_mixture_meV_per_atom": 107}, "notes_on_the_results": {"notes": ["No lower state came from starting with parallel or opposed spins."]}, "run_times": {"relaxation_and_ground_state": ["The learned potential PET-MAD, first guess at the structure, which DFT may not use (12 atoms): 11 s on 4 vCPUs (AMD EPYC).", "r²SCAN single point, 8 runs (12 atoms): from 19 s (48 k-points, spin-polarised) to 62 s (162 k-points, spin-polarised, light settings) on 4 vCPUs (Intel Xeon), summing to 4.0 min.", "r²SCAN single point, 5 runs: from 8 s (12 atoms, 480 k-points) to 45 s (24 atoms, 96 k-points, spin-polarised, light settings) on 16 vCPUs (Intel Xeon), summing to 2.5 min.", "r²SCAN relaxation (12 atoms, 200 k-points, 7 steps): 9 s on 16 vCPUs (AMD EPYC).", "r²SCAN single point with band energies (12 atoms, 240 k-points, bands at 217 k-points): 19 s on 16 vCPUs (Intel Xeon).", "Together these used 65 vCPU-minutes."]}}